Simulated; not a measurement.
{"formula": "Sc2MgRh3", "space_group": "P-3m1", "property": "electric field gradients and quadrupole couplings", "method": {"name": "r²SCAN", "program": "dft", "known_error": "In our tests on 74 crystals, 83 quadrupole couplings of various elements lay typically 10% from the measured ones, and within 25% four times in five, though small ones can be far off."}, "notes": ["The gradients are for atoms at rest. Vzz is the tensor's principal value of largest size. A coupling is the size of eQVzz/h, for the isotope's tabulated quadrupole moment Q (Stone, IAEA, INDC(NDS)-0833, 2021). A site's number counts its element's sites in the structure's order."], "caution": "Some of these results are doubtful; see the notes after them.", "values": {"sites": {"Sc": {"Vzz_1e21_V_per_m2": 0.52, "asymmetry": 0.0, "Vzz_axis": "along c (towards a neighbouring Rh)", "isotope": "45Sc", "quadrupole_coupling_size_MHz": 2.79, "highest_NQR_line_MHz": 0.598}, "Mg": {"Vzz_1e21_V_per_m2": -0.26, "asymmetry": 0.0, "isotope": "25Mg", "quadrupole_coupling_size_MHz": 1.26, "highest_NQR_line_MHz": 0.377}, "Rh1": {"Vzz_1e21_V_per_m2": -4.46, "asymmetry": 0.0}, "Rh2": {"Vzz_1e21_V_per_m2": 4.08, "asymmetry": 0.0}}}, "structure": {"cell": {"a": 4.491, "c": 5.459}, "sites": [["Sc", "2d", "1/3", "2/3", 0.3217], ["Mg", "1a", 0, 0, 0], ["Rh", "1b", 0, 0, 0.5], ["Rh", "2d", "1/3", "2/3", 0.8273]], "relaxed_in": "r²SCAN", "starting_structure": "a guess, made by putting other elements into another crystal's structure, and relaxing or resizing it with learned potentials"}, "ground_state": {"method": "r²SCAN", "program": "dft", "energy_above_hull_meV_per_atom": 0, "magnetic_order": "none"}, "notes_on_the_results": {"notes": ["At Mg, Rh1 and Rh2, a coarser mesh of k-points may change the gradient by up to a quarter, or by 0.04 × 10²¹ V/m² where it is small.", "The remaining notes are on the crystal's structure and ground state.", "Learned potentials relaxed some other structures of this formula and put them higher, and DFT didn't calculate them, so one may still be lower."]}, "run_times": {"this_property": ["r²SCAN single point with electric field gradients (6 atoms, 3,888 k-points): 5 s on 16 vCPUs (AMD EPYC).", "r²SCAN single point with electric field gradients (6 atoms, 2,304 k-points): 18 s on 4 vCPUs (Intel Xeon).", "Together these used 2.5 vCPU-minutes."]}}